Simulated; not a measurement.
{"formula": "KBiSnS3", "space_group": "P2_1/m", "property": "relaxed structure and formation energy", "method": {"name": "r²SCAN+rVV10", "program": "dft", "known_error": "On layered crystals in our tests, it missed measured formation enthalpies by 0.08 eV per atom and volumes by 1.9% on average. Its competing phases and elements may have used any of our builds. Put on one zero, their energies agreed within 0.13 meV per atom in nine of ten, but about one magnetic run in fifty ended in another state."}, "notes": ["The values with spin–orbit coupling rest on a further run, with no atom moved. All the others leave it out. In our tests on four compounds of Pb, formation energies lay 0.12 eV per atom below measured enthalpies on average without the coupling, and 0.03 below with it.", "The hull is built from a list of measured and predicted phases of these elements, in the same method. Most of those were relaxed by a learned potential and then loosely by DFT, which in a few left the potential's cell as it was.", "Without spin–orbit coupling, which lowers free atoms of Tl, Pb, Bi and Po, the cohesive energy is too high.", "A label such as S1 counts that element's sites, in the structure's order.", "Our list of phases has no other structure of this formula, so none was compared.", "Without spin–orbit coupling, the gap in r²SCAN+rVV10 of a compound of Pb, Bi or Po can be far wider than the real one, as it is in PbTe and Bi₂Te₃.", "With spin–orbit coupling a gap in r²SCAN+rVV10 is usually too narrow, so it needn't be nearer the real one than the gap without."], "caution": "Some of these results are doubtful; see the notes after them.", "values": {"formation_energy_eV_per_atom": -0.765, "energy_above_hull_meV_per_atom": 43, "cohesive_energy_eV_per_atom": 3.46, "band_gap_eV": 1.55, "gap_is_direct": false, "least_direct_gap_eV": 1.77, "density_g_per_cm3": 4.58, "volume_Å3_per_atom": 27.97, "magnetic_order": "none", "formation_energy_with_spin_orbit_eV_per_atom": -0.704, "band_gap_with_spin_orbit_eV": 1.19, "least_direct_gap_with_spin_orbit_eV": 1.38, "dimensions_of_bonding": 2, "is_polar": false, "nearest_neighbours_Å": {"Sn–S": 2.62, "Bi–S": 2.8, "K–S": 3.16}, "neighbours": {"K": "6 S at 3.16 to 3.30 Å [KS₆ octahedron, angles 76 to 109°]", "Bi": "6 S at 2.80 to 2.85 Å [BiS₆ octahedron, angles 83 to 93°]", "Sn": "3 S (1 at 2.62 and 2 at 2.63 Å) [SnS₃ trigonal pyramid]", "S1": "3 Bi (1 at 2.81 and 2 at 2.84 Å) and 3 K (2 at 3.23 and 1 at 3.30 Å)", "S2": "1 Sn at 2.62 Å, 2 Bi at 2.80 Å and 2 K at 3.16 Å", "S3": "2 Sn at 2.63 Å, 1 Bi at 2.85 Å and 1 K at 3.18 Å"}, "shortest_distances_of_other_pairs_Å": {"K–Bi": 3.79, "Bi–Bi": 3.91, "Bi–Sn": 3.95, "Sn–Sn": 3.97, "K–K": 3.99}, "lowest_mixture_of_other_formulas": [{"formula": "KBiS2", "space_group": "R-3m", "share_of_atoms": 0.667, "formation_energy_eV_per_atom": -0.952, "structure_is_from": "the Materials Project"}, {"formula": "SnS", "space_group": "Pnma", "share_of_atoms": 0.333, "formation_energy_eV_per_atom": -0.522, "structure_is_from": "the Materials Project"}], "energy_above_that_mixture_meV_per_atom": 43}, "structure": {"cell": {"a": 7.549, "b": 3.987, "c": 11.629, "beta": 106.46}, "sites": [["K", "2e", 0.079, 0.25, 0.18], ["Bi", "2e", 0.5667, 0.25, 0.1509], ["Sn", "2e", 0.3012, 0.25, 0.5435], ["S", "2e", 0.254, 0.25, 0.95], ["S", "2e", 0.5846, 0.25, 0.7362], ["S", "2e", 0.8516, 0.25, 0.3722]], "relaxed_in": "r²SCAN+rVV10", "before_relaxation": {"source": "a calculated one from the Alexandria database", "space_group": "P2_1/m", "cell": {"a": 7.75, "b": 4.068, "c": 11.932, "beta": 101.46}, "sites": [["K", "2e", 0.0541, 0.25, 0.1772], ["Bi", "2e", 0.548, 0.25, 0.1448], ["Sn", "2e", 0.3748, 0.25, 0.5686], ["S", "2e", 0.2652, 0.25, 0.9491], ["S", "2e", 0.6234, 0.25, 0.7496], ["S", "2e", 0.7914, 0.25, 0.3566]]}}, "notes_on_the_results": {"notes": ["DFT reaches this structure both by itself and after a learned potential has taken the relaxation's first steps. No distortion of lower symmetry was looked for, except any that an order of spins or orbitals brings, so the crystal may be unstable against one.", "The crystal's relaxation moved far from the starting structure.", "Through its 6 S, Bi shares edges with 4 Bi and 2 Sn. Through its 3 S, Sn shares edges with 2 Bi, and corners with 2 Sn (Sn–S–Sn 99°). That count leaves out K.", "The strongest bonds, judged by their lengths, form layers, and the shortest contact between those is Sn–S at 3.41 Å.", "The formation energy is relative to bcc K, rhombohedral Bi, grey Sn and orthorhombic S₈.", "No moments survive from a start with parallel spins.", "The band gap is indirect, from a point near k = (0.46, 0.08, 0.01) to the zone-boundary point k = (0, 0, 0.5). The least direct gap lies at a point near k = (0.28, 0, 0.24). Here k is in the reciprocal axes of the conventional cell."]}, "run_times": {"relaxation_and_ground_state": ["The learned potential PET-MAD, first guess at the structure, which DFT may not use (12 atoms): 13 s on 4 vCPUs (AMD EPYC).", "r²SCAN+rVV10 single point, 3 runs (12 atoms): from 11 s (18 k-points) to 23 s (24 k-points, spin-polarised) on 4 vCPUs (Intel Xeon), summing to 55 s.", "r²SCAN+rVV10 relaxation, 2 runs (12 atoms): 8 s (120 k-points, 2 steps) and 14 s (24 k-points, 10 steps) on 16 vCPUs (Intel Xeon).", "r²SCAN+rVV10 relaxation, 2 runs (12 atoms, 18 k-points): 20 s (4 steps) and 35 s (9 steps) on 4 vCPUs (Intel Xeon).", "r²SCAN+rVV10 single point with band energies, 3 runs (12 atoms, 24 k-points): from 4 s (bands at 34 k-points) to 9 s (bands at 89 k-points) on 16 vCPUs, summing to 20 s.", "r²SCAN+rVV10+SOC single point with band energies, 2 runs (12 atoms, 18 k-points): 15 s (bands at 15 k-points) and 35 s (with a search for the band edges over many further k-points) on 16 vCPUs (Intel Xeon).", "Together these used 33 vCPU-minutes."]}}